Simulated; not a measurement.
{"formula": "Ag2GeSe2S", "space_group": "Cmc2_1", "property": "band gap under pressure", "method": {"name": "r²SCAN+rVV10, from cells of slightly less and more volume with the shape and atoms relaxed, at 0 K", "program": "dft", "known_error": "In our tests of r²SCAN on nine mostly stiff crystals without moments, the gap's dE/d ln V was on average 1.0 eV from the measured one and its dE/dP 7 meV per GPa, though a soft crystal's error per GPa can be many times that."}, "notes": ["The remaining notes are on the crystal's structure and ground state.", "r²SCAN+rVV10 puts Cu's and Ag's filled d levels too high, so such a compound's gap is typically 0.6 to 1.1 eV too narrow, and can close."], "caution": "Some of these results are doubtful; see the notes after them.", "structure": {"cell": {"a": 12.096, "b": 7.22, "c": 6.564}, "sites": [["Ag", "8b", 0.1376, 0.1498, 0], ["Ge", "4a", 0, 0.3439, 0.475], ["Se", "8b", 0.1633, 0.1955, 0.3924], ["S", "4a", 0, 0.3657, 0.8344]], "relaxed_in": "r²SCAN+rVV10", "starting_structure": "a calculated one from the Alexandria database"}, "values": {"gap_slope_with_pressure_meV_per_GPa": 23.9, "gap_slope_with_log_volume_eV": -1.19, "least_direct_gap_slope_with_log_volume_eV": null, "hydrostatic_bulk_modulus_GPa": 49.7}, "ground_state": {"method": "r²SCAN+rVV10", "program": "dft", "energy_above_hull_meV_per_atom": 31, "band_gap_eV": 0.47, "magnetic_order": "none"}, "notes_on_the_results": {"notes": ["With 2% less and more volume (steps of 0.02 in ln V), and the shape and atoms relaxed, the pressure changes by +1.03 and −0.96 GPa, which is a bulk modulus of 49.7 GPa. Each 1% of volume changes a by 0.65%, b by 0.08% and c by 0.27%.", "The r²SCAN+rVV10 gap changes by +25 meV when squeezed and by −23 meV when stretched, so dE/d ln V is −1.19 eV and dE/dP is 23.9 meV per GPa.", "The least direct gap changes by +50 meV when squeezed and by −59 meV when stretched. Those make no single slope. The squeezed side alone gives a dE/d ln V of −2.49 eV and the stretched side −2.95, and neither counts as a result."]}, "run_times": {"this_property": ["r²SCAN+rVV10 relaxation in a fixed cell, 8 runs (12 atoms, 120 k-points): from 16 s (3 steps) to 43 s (6 steps) on 16 vCPUs (AMD EPYC), summing to 3.2 min.", "r²SCAN+rVV10 single point with band energies, 3 runs (12 atoms, 96 k-points, bands at 40 k-points): 13 to 14 s each on 16 vCPUs (AMD EPYC), summing to 41 s.", "Together these used 62 vCPU-minutes."]}}